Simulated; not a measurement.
{"formula": "AgCu2TeS", "space_group": "P2_1/m", "property": "relaxed structure and formation energy", "method": {"name": "r²SCAN", "program": "dft", "known_error": "On compounds other than oxides and halides in our tests, it missed measured formation enthalpies by 0.06 eV per atom and volumes by 1.6% on average. Its competing phases and elements may have used any of our builds. Put on one zero, their energies agreed within 0.13 meV per atom in nine of ten, but about one magnetic run in fifty ended in another state."}, "notes": ["A learned potential took the relaxation's first steps, and DFT finished it. No distortion of lower symmetry was looked for, except any that an order of spins or orbitals brings, so the crystal may be unstable against one.", "The values with spin–orbit coupling rest on a further run, with no atom moved. All the others leave it out.", "The hull is built from a list of measured and predicted phases of these elements, in the same method. Most of those were relaxed by a learned potential and then loosely by DFT, which in a few left the potential's cell as it was.", "In our tests the cohesive energies of 22 transition metals missed by 0.4 eV per atom on average, and a compound carries its elements' errors in proportion.", "The states at the Fermi level are averaged over about 0.1 eV.", "A label such as Cu1 counts that element's sites, in the structure's order.", "The formation energy is relative to fcc Ag, fcc Cu, trigonal Te and orthorhombic S₈.", "Our list of phases has no other structure of this formula, so none was compared."], "values": {"formation_energy_eV_per_atom": -0.117, "energy_above_hull_meV_per_atom": 65, "cohesive_energy_eV_per_atom": 3.29, "band_gap_eV": 0.0, "states_at_fermi_level_per_eV_per_atom": 0.49, "unenhanced_sommerfeld_coefficient_mJ_per_K2_per_mol_of_atoms": 1.16, "density_g_per_cm3": 6.84, "volume_Å3_per_atom": 19.16, "magnetic_order": "none", "formation_energy_with_spin_orbit_eV_per_atom": -0.116, "band_gap_with_spin_orbit_eV": 0.0, "states_at_fermi_level_with_spin_orbit_per_eV_per_atom": 0.48, "dimensions_of_bonding": 3, "is_polar": false, "nearest_neighbours_Å": {"Cu–S": 2.3, "Ag–S": 2.56, "Cu–Te": 2.61}, "neighbours": {"Ag": "3 S (1 at 2.56 and 2 at 2.91 Å), 4 Cu (1 at 2.85, 1 at 2.90 and 2 at 2.98 Å) and 2 Te at 2.93 Å", "Cu1": "3 S (2 at 2.39 and 1 at 2.41 Å), 4 Cu (2 at 2.72 and 2 at 2.79 Å), 1 Te at 2.73 Å and 3 Ag (1 at 2.90 and 2 at 2.98 Å) [CuS₃Te tetrahedron, angles 105 to 113°]", "Cu2": "1 S at 2.30 Å, 3 Te (1 at 2.61 and 2 at 2.62 Å), 2 Cu at 2.72 Å and 1 Ag at 2.85 Å [CuSTe₃ tetrahedron, angles 99 to 118°]", "Te": "4 Cu (1 at 2.61, 2 at 2.62 and 1 at 2.73 Å) and 2 Ag at 2.93 Å", "S": "4 Cu (1 at 2.30, 2 at 2.39 and 1 at 2.41 Å) and 3 Ag (1 at 2.56 and 2 at 2.91 Å)"}, "shortest_distances_of_other_pairs_Å": {"Ag–Ag": 3.43}, "lowest_mixture_of_other_formulas": [{"formula": "Cu3S2", "space_group": "P-42_1m", "share_of_atoms": 0.5, "formation_energy_eV_per_atom": -0.267, "structure_is_by_analogy": true}, {"formula": "Ag2Te", "space_group": "P2_1/c", "share_of_atoms": 0.3, "formation_energy_eV_per_atom": -0.103, "structure_is_from": "our own calculations"}, {"formula": "CuTe", "space_group": "C2/m", "share_of_atoms": 0.2, "formation_energy_eV_per_atom": -0.091, "structure_is_from": "our own calculations"}], "energy_above_that_mixture_meV_per_atom": 65}, "structure": {"cell": {"a": 6.098, "b": 3.982, "c": 7.896, "beta": 91.88}, "sites": [["Ag", "2e", 0.1434, 0.25, 0.3661], ["Cu", "2e", 0.4934, 0.25, 0.6232], ["Cu", "2e", 0.5001, 0.25, 0.1427], ["Te", "2e", 0.7765, 0.25, 0.8975], ["S", "2e", 0.7246, 0.25, 0.3821]], "relaxed_in": "r²SCAN", "before_relaxation": {"source": "a calculated one from the Alexandria database", "space_group": "P2_1/m", "cell": {"a": 6.16, "b": 3.992, "c": 7.941, "beta": 92.55}, "sites": [["Ag", "2e", 0.1436, 0.25, 0.3627], ["Cu", "2e", 0.4939, 0.25, 0.6215], ["Cu", "2e", 0.5009, 0.25, 0.1407], ["Te", "2e", 0.779, 0.25, 0.9], ["S", "2e", 0.7261, 0.25, 0.3816]]}}, "notes_on_the_results": {"notes": ["Through its 2 Te and 3 S, Ag shares edges with 4 Ag and 4 Cu, and corners with 12 Cu. Through its 1 Te and 3 S, Cu1 shares edges with 3 Ag and 4 Cu, and corners with 5 Ag and 4 Cu (Cu–S/Te–Cu 100 to 113°). Through its 3 Te and 1 S, Cu2 shares edges with 1 Ag and 4 Cu, and corners with 7 Ag and 4 Cu (Cu–S/Te–Cu 99 to 108°).", "The CuTe in the mixture lies 12 meV per atom below a measured form, which is in space group Pmmn (COD 1526237).", "No lower state came from starting with parallel or opposed spins."]}, "run_times": {"relaxation_and_ground_state": ["The learned potential PET-MAD, first guess at the structure, which DFT may not use (10 atoms): 11 s on 4 vCPUs (AMD EPYC).", "r²SCAN single point, 2 runs (10 atoms): 15 s (168 k-points, light settings) and 17 s (48 k-points, spin-polarised) on 4 vCPUs (AMD EPYC).", "r²SCAN single point, 9 runs: from 7 s (10 atoms, 168 k-points, spin-polarised, light settings) to 29 s (20 atoms, 84 k-points, spin-polarised, light settings) on 16 vCPUs, summing to 1.9 min.", "r²SCAN relaxation, 2 runs (10 atoms, 5 steps): 13 s (448 k-points) and 15 s (192 k-points) on 16 vCPUs.", "r²SCAN single point with band energies (10 atoms, 240 k-points, bands at 324 k-points): 10 s on 16 vCPUs (AMD EPYC).", "r²SCAN single point with density of states (10 atoms, 96 k-points, 768-point k-mesh for the density of states): 15 s on 16 vCPUs (AMD EPYC).", "r²SCAN+SOC single point with density of states (10 atoms, 96 k-points, 768-point k-mesh for the density of states): 28 s on 16 vCPUs (AMD EPYC).", "Together these used 55 vCPU-minutes."]}}